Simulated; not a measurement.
{"film": "amorphous Ga–Zn oxide (Ga:Zn = 2:1)", "defect": "one added H", "method": "Plane-wave PAW DFT in VASP 6.6.1, with the potentials In_d, Ga_d_GW, Zn, O and H, at 450 eV, in a periodic amorphous cell of about 72 metal atoms, made self-consistent at the one k-point (¼, ¼, ¼). Each run begins with a rough one in PBEsol, which in a charged cell gives a BRMIX warning, as it starts from neutral atoms. Every run is a single point at a structure that r²SCAN relaxed in our DFT code, in a cell that a learned potential had quenched. A defect's structure is a minimum from a search about one site. It needn't be the lowest there, nor its charge the stable one. The cell has one defect for about 100 O, and a uniform background cancels any charge. Its O are matched to the perfect film's by the least movement, which also names any vacant site, and a distance from the defect is from the nearest of that site and its H. r²SCAN and LAK are meta-GGAs, and HSE06 is a screened hybrid. A quadrupole coupling, as NMR sees it, is C_Q = eQV_zz/h, where V_zz is the largest principal value in size of the electric field gradient at the nucleus, with the atoms at rest and no spin. η is that tensor's asymmetry, from 0 to 1, and near 1 the sign of C_Q means little. Q is 2.85783 for ²H, −25.58 for ¹⁷O, 772 for ¹¹⁵In, 107 for ⁷¹Ga and 122 for ⁶⁷Zn, in mb (Pyykkö, Mol. Phys. 116, 1328, 2018), the last good to 8%. The cores are frozen, so their polarisation is left out. The atoms described are any H, any hydroxyl's O, the nearest metal to any H on metal and, where electrons are trapped, the nearby metal or pair of metals whose spheres gain most s electrons in r²SCAN. Beside an H, those must also match the metals that hold the electrons in our DFT code. If that leaves no O or no metal, the most changed one is added, which is that within 4 Å whose 1s level the defect moves most, up or down. In, Ga and Zn count as bonded to O within 2.65, 2.35 and 2.5 Å, and to H within 2.45, 2.2 and 2.25, and H to O within 1.3.", "film's_making": "The film is modelled by 8 cubic, periodic and stoichiometric cells of 168 atoms, with no surface and no hydrogen of their own. A learned potential cooled each from a melt, at 10 K/ps from 1,900 to 700 K, at no pressure. r²SCAN relaxed the cells to zero pressure, though a cube keeps a shear stress of about 1 GPa, and aged them: it put a vacancy (neutral, and +2) or a proton at each O, or a hydride beside each metal atom, relaxed, undid that and relaxed again, and kept any form that was over 0.04 eV lower with no O–O or metal–metal bond. A wider search can still find lower ones. A sputtered or ALD film isn't made so, and its structure may differ.", "known_errors": "Against PySCF's r²SCAN with all electrons in 11 small molecules, the gradients at In, Ga and Zn were on average 10 to 12% too small with the usual potentials, and 2 to 4% with semicore ones, which free the next s and p shells. With either they were about 4% too small at O, and 3% too large at H. In four cells of amorphous InGaZnO₄, semicore potentials raised In's by 10%, Ga's by 9% and Zn's by 4%. No value here is corrected for that. In five defects' cells with the usual potentials, a cutoff of 600 eV or four k-points moved an element's in r²SCAN by under 1% on average. No larger cell was tried, and no second code has repeated a film.", "lab_check": "Against seven measured couplings of Zn, Ga and O in crystalline oxides and hydroxides, r²SCAN's median miss was 20%, which misses our bar of 15%, LAK's 20% and HSE06's 18%. r²SCAN's were 20 to 26% too small at three Ga, 43% at the one Zn, and up to 17% too large at three O. With semicore potentials, which we tried afterwards, its median miss was 18%. We found none at In or H, or in a film.", "series": "Quadrupole couplings: added H atoms in amorphous Ga–Zn oxide (Ga:Zn = 2:1)", "cell": {"name": "cell 7, site 136", "atoms_with_no_defect": "Ga48 Zn24 O96", "side_Å": 12.9, "film's_density_g/cm³": 5.08}, "charge": "−1", "hydrogen_is": "H on metal", "atoms_within_4_Å_of_the_defect_or_described_below,_by_their_numbers_in_this_cell,_xyz_in_Å": "H 168: 0.00 0.00 0.00; Ga 24: -1.36 0.72 0.44; Zn 54: 1.20 -1.01 0.92; O 76: 0.01 2.26 0.84; O 143: -2.19 -0.86 -0.74; O 113: -0.38 -2.23 1.47; O 145: 2.80 -0.40 0.01; O 142: 0.89 0.12 2.73; O 92: 1.30 -2.42 -0.83; Ga 1: -1.72 -2.34 0.23; O 73: -2.08 0.25 2.12; Ga 15: -1.73 -0.80 -2.55; O 136: -2.65 1.78 -0.25; Zn 59: -0.79 -1.01 2.95; Ga 14: 0.76 1.96 2.49; O 166: -1.48 0.93 -2.99; Ga 10: 2.95 -1.66 -1.39; Ga 32: 0.19 3.67 -0.35; Ga 33: -2.19 2.27 -1.95; O 130: -0.39 -1.75 -3.38; O 122: -1.32 -3.47 -1.15; Zn 61: 0.31 -3.24 -2.24", "about_this_form": ["This form came from a search for H on metal, which usually isn't the lowest at this charge: in r²SCAN a hydroxyl beside a metal–metal bond is often lower."], "nuclei": [{"nucleus": "²H of atom 168", "is": "an H on metal", "neighbours_(and_how_many_O_each_metal_has)": "Ga at 1.60 Å (4 O), Zn at 1.82 Å (5 O); nearest O at 2.41 and 2.47 Å", "C_Q_MHz": {"r²SCAN": 0.076, "LAK": 0.079, "HSE06": 0.078}, "η": {"r²SCAN": 0.19, "LAK": 0.18, "HSE06": 0.2}}, {"nucleus": "¹⁷O of atom 76", "is": "the most changed O within 4 Å", "neighbours_(and_how_many_O_each_metal_has)": "Ga at 1.84 Å (4 O), Ga at 1.85 Å (4 O), Ga at 2.10 Å (4 O)", "from_the_defect_Å": 2.41, "in_the_perfect_film": "Ga at 1.90 Å (4 O), Ga at 1.91 Å (4 O), Ga at 1.92 Å (4 O)", "moved_from_there_Å": 0.28, "in_the_perfect_film_in_r²SCAN": {"C_Q_MHz": 6.31, "η": 0.11}, "C_Q_MHz": {"r²SCAN": 6.29, "LAK": 5.91, "HSE06": 6.46}, "η": {"r²SCAN": 0.65, "LAK": 0.66, "HSE06": 0.66}}, {"nucleus": "⁷¹Ga of atom 24", "is": "the nearest metal to an H on metal", "neighbours": "O at 1.81, 1.89, 2.10 and 2.14 Å; H at 1.60 Å; nearest metal Ga at 2.96 Å", "from_the_defect_Å": 1.6, "in_the_perfect_film": "O at 1.80, 1.84, 1.89 and 1.90 Å; nearest metal Ga at 2.97 Å", "moved_from_there_Å": 0.29, "in_the_perfect_film_in_r²SCAN": {"C_Q_MHz": -13.1, "η": 0.74}, "C_Q_MHz": {"r²SCAN": -31.5, "LAK": -31.8, "HSE06": -32.7}, "η": {"r²SCAN": 0.51, "LAK": 0.53, "HSE06": 0.52}}], "other_atoms_within_4_Å": {"columns": "the atom (and its neighbours), its distance from the defect in Å, C_Q in MHz in the perfect film in r²SCAN, the same here in r²SCAN, LAK and HSE06, and η here in r²SCAN", "rows": ["Zn 54 (5 O and 1 H, was 5 O) 1.82 26.7 -21.7 -22.1 -22.3 0.43", "O 143 (Ga3) 2.47 5.50 -4.54 -4.33 -4.69 0.72", "O 113 (GaZn3, was GaZn2) 2.69 3.40 3.56 3.37 3.65 0.92", "O 145 (Ga2Zn) 2.82 5.01 5.09 4.65 5.28 0.31", "O 142 (GaZn3, was GaZn2) 2.87 -3.68 3.10 -2.94 -3.19 0.99", "O 92 (GaZn3) 2.87 3.68 3.40 3.21 3.49 0.36", "Ga 1 (4 O) 2.91 23.0 -14.9 -15.0 -15.6 0.67", "O 73 (Ga2Zn) 2.98 5.29 4.98 4.67 5.15 0.78", "Ga 15 (4 O) 3.18 -10.4 11.7 11.8 12.4 0.16", "O 136 (Ga2Zn) 3.21 5.19 5.91 5.59 6.09 0.23", "Zn 59 (4 O) 3.21 -15.8 -16.7 -16.9 -17.3 0.76", "Ga 14 (4 O) 3.26 -14.9 9.7 9.7 10.2 0.05", "O 166 (Ga2Zn) 3.46 5.39 5.14 4.65 5.34 0.31", "Ga 10 (4 O) 3.66 -13.2 -15.4 -15.5 -16.0 0.42", "Ga 32 (4 O) 3.69 15.2 15.3 15.4 16.1 0.21", "Ga 33 (4 O) 3.71 11.1 11.2 11.3 11.7 0.52", "O 130 (Ga2Zn) 3.83 -4.41 -4.83 -4.57 -5.04 0.53", "O 122 (Ga2Zn) 3.89 -3.69 4.69 4.38 4.83 0.66", "Zn 61 (4 O) 3.95 -27.1 -24.9 -25.1 -26.3 0.16"]}, "run_times": ["r²SCAN ground state, with core levels and field gradients, in VASP, 2 runs (168 to 169 atoms): 467 to 568 s each on 16 vCPUs (AMD EPYC, Intel Xeon).", "LAK ground state, with core levels and field gradients, in VASP (169 atoms): 1,018 s on 16 vCPUs (AMD EPYC).", "HSE06 ground state, with core levels and field gradients, in VASP (169 atoms): 3,372 s on 16 vCPUs (AMD EPYC)."]}